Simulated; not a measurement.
{"material": "amorphous SiO₂/largely crystalline HfO₂ with an oxide layer of Pm, at 10.9×10¹⁴ cations/cm²", "family": "thinner and thicker dipole layers between amorphous silica and largely crystalline hafnia", "design": {"dopant": "Pm", "codopant": null, "share": 50, "cations": 12}, "added_cations_1e14_per_cm2": {"Pm": 10.88}, "method": "Learned potentials made this structure. NEP89 quenched the two films, and PET-MAD relaxed them, and then, with every mass set to 25 u, melted the middle of the stack at 5000 K, held it at 3200 K for 4.5 ps, cooled it to 1400 K in 9 ps and then to 100 K, and relaxed it. r²SCAN in our DFT code at 500 eV (PAW, Γ point, dipole correction) then relaxed it for up to 12 steps, towards 0.12 eV/Å. Atoms tagged 0 stayed where the potentials put them, and those tagged 2 moved as one body. The undoped stacks' and crystalline oxides' values were calculated beforehand in our DFT code, with the same PAW files. A threshold shift is the vacuum step of a blank, which is the same stack with a layer of HfO₂, less this stack's. The learned potential is poor for open 4f shells, so it melted La in place of Pm, and only the DFT relaxation tells the two apart. There Pm is trivalent, with its 4f electrons held in the core, so their levels are left out of the gap. The blank's layer has as many cations as this one. What HSE06 adds to the blank is taken from a blank with eight. No cell was tested for whether bonds still join the silica to the hafnia.", "check_against_measurements": "At this dose the method failed its check. With La, Al and Y, mean shifts from the blank were 0.37 V off, where predicting no shift gives 0.29, though the three came out in the measured order. From the stack with no layer, which wasn't the check's zero, they were 0.20 V off. The measured values were interpolated or scaled from other doses, and the other elements and quantities are unchecked at this one. No measured shift was compared for Pm.", "limits": "There is no silicon channel, gate metal or fixed charge, and the layer was put at the interface by hand. The potentials have no explicit long-range electrostatics. PET-MAD's energies favour large dipoles more than r²SCAN's do, so it probably exaggerates differences between layers. The slab's free faces can set its gap. The melt's height is fixed by an assumed volume for each oxide, which the added thickness mostly repeats.", "note": "This is one small glass. Its step scatters from glass to glass by 0.6 to 1.2 V, depending on the layer, so only the mean of many is a prediction. A state's shares are as our DFT code divides it among the atoms, and another division would give other shares.", "caution": "Some of these results are doubtful; see the notes after them.", "zero_of_the_shifts": "The blank only adds HfO₂ to HfO₂, which should shift nothing, yet its vacuum step lies 0.41 ± 0.05 V from that of the stack with no layer, for an unknown cause. So the zero of these shifts is unsure by about that much, and those from the blank were mostly more negative than the measured ones.", "threshold_shift_of_all_cells_V": {"mean": -0.833, "standard_error": 0.078, "cells": 128, "mean_from_the_stack_with_no_layer": -0.423}, "r2SCAN": {"vacuum_step_hafnia_less_silica_eV": -1.65, "slab_gap_eV": 4.162, "highest_filled_state_shares": {"O": 0.95, "Si": 0.01, "Hf": 0.0, "Pm": 0.04}, "lowest_empty_state_shares": {"O": 0.39, "Si": 0.0, "Hf": 0.61, "Pm": 0.0}, "threshold_shift_V": -0.098, "largest_force_left_eV_per_angstrom": 0.48, "dopants": {"Pm": {"effective_coordination_number": 5.43, "oxygen_bond_angstrom": 2.361, "share_of_its_oxygens_on_Si": 0.47, "share_of_its_oxygens_on_Hf": 0.44}}, "Si_O_Si_bridges": 40, "oxygens_on_one_Si": 16, "O_O_bonds": 0}, "structure_from_the_learned_potentials": {"cell_angstrom": [10.5, 10.5, 31.0], "elements": "O Si O O O Si Si Si Si O O Si O O O O Si O O O O O O Si O Si O O O O O Si O O O O Si O O Si O O Si O Si Si O O O Si Si Si Si O Si Si O Si O O O Si Si O O O O O O O O O O Hf O O O Hf Hf Hf O O O Hf O O O O Hf Hf Hf Hf O Hf Hf O O O O O Hf Hf O O O Hf Hf Hf O O O O O O O Hf O O O O O O O Hf O O Hf Hf Hf O O Hf O O O O Hf O O O O O O Hf Pm Pm O O Pm O O Pm O O Pm Pm O Pm O O O O O O Pm Pm Pm O O Pm O Pm O O", "tags": "100111011111110000011000110101110111101010111000010100011101000001110001222211122121211111112122112221212221222211121112211212122111221122112212111111111111111111111111111111", "positions_angstrom": [[6.444, 0.572, 11.216], [4.524, 10.298, 5.938], [1.972, 4.996, 6.484], [3.213, 10.274, 10.068], [1.593, 4.738, 10.685], [8.94, 3.257, 13.09], [3.104, 3.962, 7.055], [2.456, 9.303, 13.962], [6.07, 9.172, 11.223], [1.049, 8.774, 10.065], [10.049, 8.81, 12.606], [1.902, 9.805, 10.953], [3.574, 2.953, 10.691], [7.358, 2.797, 10.212], [4.598, 0.019, 7.576], [3.506, 0.895, 5.275], [0.924, 6.164, 6.95], [7.426, 4.479, 6.332], [9.435, 8.549, 8.648], [9.752, 4.307, 12.109], [8.008, 9.957, 13.562], [1.912, 10.171, 6.88], [0.801, 6.593, 8.519], [9.848, 1.529, 6.283], [6.441, 8.959, 15.326], [8.475, 8.614, 12.656], [3.828, 8.836, 5.714], [3.032, 4.044, 17.201], [4.62, 3.964, 6.388], [3.047, 0.31, 14.062], [4.091, 5.499, 10.873], [0.053, 7.636, 9.512], [3.237, 8.404, 8.233], [8.679, 1.885, 12.103], [5.459, 7.613, 11.341], [1.243, 0.682, 11.429], [6.44, 10.091, 14.092], [7.57, 10.186, 7.532], [1.009, 9.464, 14.824], [2.565, 8.672, 6.759], [1.427, 1.564, 17.334], [9.697, 3.078, 6.689], [7.434, 9.214, 16.71], [5.51, 9.572, 12.827], [5.556, 6.035, 11.396], [2.15, 1.126, 6.158], [9.974, 0.565, 7.596], [9.91, 5.659, 6.566], [6.497, 2.114, 6.919], [3.126, 4.381, 10.142], [7.138, 0.727, 6.348], [7.785, 1.364, 10.795], [8.919, 4.444, 7.037], [8.658, 4.427, 8.656], [4.135, 9.626, 8.861], [7.307, 4.262, 9.568], [5.5, 9.347, 9.675], [0.393, 5.394, 11.59], [6.092, 4.233, 8.534], [6.061, 1.06, 14.6], [2.488, 2.455, 7.054], [8.942, 10.105, 8.414], [6.124, 3.7, 6.99], [1.508, 7.546, 6.276], [8.492, 1.073, 5.503], [6.876, 5.386, 10.656], [8.703, 0.429, 9.828], [10.14, 6.605, 10.736], [3.309, 4.565, 8.52], [6.03, 0.002, 5.402], [0.724, 1.404, 5.426], [5.544, 5.615, 12.966], [3.617, 2.705, 23.907], [5.367, 3.822, 24.188], [0.12, 5.232, 23.706], [5.36, 5.193, 25.657], [1.762, 6.615, 21.773], [7.018, 0.101, 21.572], [7.22, 5.351, 21.601], [7.12, 1.239, 25.298], [7.118, 10.482, 23.716], [8.659, 1.314, 21.535], [1.866, 10.442, 25.67], [5.056, 0.486, 18.469], [7.115, 7.956, 23.899], [5.367, 1.371, 22.004], [8.881, 9.342, 22.104], [10.196, 9.517, 19.881], [4.871, 4.741, 17.592], [3.852, 0.057, 21.558], [0.155, 5.42, 21.547], [5.401, 2.802, 20.495], [3.606, 5.233, 23.706], [9.009, 2.812, 20.13], [8.871, 3.82, 24.191], [8.864, 5.195, 25.658], [0.322, 1.68, 20.252], [10.394, 4.287, 19.813], [8.873, 10.443, 25.668], [5.368, 10.443, 25.671], [5.365, 9.073, 24.198], [3.562, 5.464, 21.552], [3.614, 10.481, 23.714], [3.752, 1.482, 19.989], [0.12, 2.706, 23.909], [3.611, 6.484, 25.292], [1.868, 3.823, 24.195], [10.428, 0.207, 21.523], [0.119, 10.483, 23.71], [0.114, 7.957, 23.902], [5.371, 2.386, 25.717], [1.86, 7.636, 25.721], [5.532, 6.516, 21.637], [1.886, 9.892, 21.774], [7.138, 3.882, 20.131], [3.619, 1.236, 25.298], [10.308, 6.806, 19.787], [8.949, 4.021, 21.999], [5.316, 9.28, 22.082], [1.87, 2.385, 25.725], [5.365, 7.633, 25.72], [8.899, 6.587, 21.973], [7.11, 9.07, 20.246], [7.112, 6.486, 25.287], [7.44, 6.576, 19.848], [7.11, 5.232, 23.702], [5.53, 7.676, 19.98], [8.866, 9.074, 24.194], [0.12, 1.234, 25.298], [3.585, 3.17, 13.868], [4.626, 5.774, 15.782], [8.826, 7.992, 20.53], [7.122, 2.707, 23.904], [8.861, 7.636, 25.718], [3.847, 10.489, 16.988], [5.191, 2.415, 17.716], [1.863, 9.074, 24.195], [3.613, 7.956, 23.907], [4.245, 9.456, 19.747], [8.357, 7.928, 16.994], [1.864, 5.194, 25.668], [8.869, 2.386, 25.724], [5.254, 6.678, 18.209], [0.113, 6.488, 25.291], [10.41, 7.185, 14.604], [1.797, 8.125, 19.923], [2.331, 9.021, 12.341], [7.638, 3.811, 13.846], [3.389, 5.416, 13.763], [3.106, 7.951, 14.568], [9.779, 2.526, 14.292], [7.762, 2.402, 16.096], [8.263, 7.285, 13.543], [8.386, 0.037, 16.535], [8.797, 5.498, 17.985], [3.984, 8.163, 16.742], [1.938, 4.094, 21.859], [0.3, 10.202, 17.355], [1.064, 5.95, 12.975], [6.224, 9.459, 17.778], [7.668, 8.754, 11.278], [9.315, 5.636, 15.8], [5.342, 4.06, 22.086], [1.761, 8.422, 17.591], [10.462, 0.536, 13.25], [6.948, 5.866, 14.848], [4.229, 1.58, 12.297], [3.627, 6.878, 20.116], [6.573, 1.196, 19.802], [3.32, 1.989, 15.907], [4.124, 4.276, 19.761], [1.943, 3.067, 19.133], [6.802, 4.515, 16.854], [8.844, 2.876, 18.121]]}, "structure_after_r2SCAN": {"cell_angstrom": [10.5, 10.5, 31.0], "elements": "O Si O O O Si Si Si Si O O Si O O O O Si O O O O O O Si O Si O O O O O Si O O O O Si O O Si O O Si O Si Si O O O Si Si Si Si O Si Si O Si O O O Si Si O O O O O O O O O O Hf O O O Hf Hf Hf O O O Hf O O O O Hf Hf Hf Hf O Hf Hf O O O O O Hf Hf O O O Hf Hf Hf O O O O O O O Hf O O O O O O O Hf O O Hf Hf Hf O O Hf O O O O Hf O O O O O O Hf Pm Pm O O Pm O O Pm O O Pm Pm O Pm O O O O O O Pm Pm Pm O O Pm O Pm O O", "tags": "100111011111110000011000110101110111101010111000010100011101000001110001222211122121211111112122112221212221222211121112211212122111221122112212111111111111111111111111111111", "positions_angstrom": [[6.412, 0.752, 11.346], [4.524, 10.298, 5.938], [1.972, 4.996, 6.484], [3.229, 10.243, 10.077], [1.574, 4.585, 10.553], [9.09, 3.143, 12.952], [3.104, 3.962, 7.055], [2.613, 9.064, 13.751], [6.0, 8.694, 11.041], [1.052, 8.812, 9.946], [10.12, 8.74, 12.31], [1.93, 9.685, 10.947], [3.433, 2.63, 10.379], [7.475, 2.698, 10.059], [4.598, 0.019, 7.576], [3.506, 0.895, 5.275], [0.924, 6.164, 6.95], [7.426, 4.479, 6.332], [9.435, 8.549, 8.648], [9.837, 4.256, 12.03], [8.078, 9.823, 13.174], [1.912, 10.171, 6.88], [0.801, 6.593, 8.519], [9.848, 1.529, 6.283], [6.697, 8.738, 14.949], [8.564, 8.433, 12.356], [3.828, 8.836, 5.714], [3.505, 3.638, 16.73], [4.62, 3.964, 6.388], [3.303, 0.015, 13.824], [4.106, 5.038, 11.033], [0.054, 7.635, 9.494], [3.237, 8.404, 8.233], [8.852, 1.803, 11.977], [5.264, 7.282, 10.87], [1.372, 0.525, 11.608], [6.525, 9.906, 13.743], [7.57, 10.186, 7.532], [1.139, 9.293, 14.573], [2.565, 8.672, 6.759], [2.089, 1.156, 16.924], [9.697, 3.078, 6.689], [7.876, 9.04, 16.168], [5.574, 9.22, 12.568], [5.537, 5.78, 11.318], [2.15, 1.126, 6.158], [9.974, 0.565, 7.596], [9.91, 5.659, 6.566], [6.497, 2.114, 6.919], [3.081, 4.135, 10.077], [7.138, 0.727, 6.348], [7.788, 1.318, 10.796], [8.919, 4.444, 7.037], [8.658, 4.427, 8.656], [4.135, 9.626, 8.861], [7.334, 4.176, 9.534], [5.526, 9.385, 9.66], [0.487, 5.318, 11.51], [6.092, 4.233, 8.534], [6.133, 0.835, 14.335], [2.488, 2.455, 7.054], [8.942, 10.105, 8.414], [6.124, 3.7, 6.99], [1.508, 7.546, 6.276], [8.492, 1.073, 5.503], [6.926, 5.205, 10.707], [8.662, 0.3, 9.866], [10.213, 6.568, 10.721], [3.309, 4.565, 8.52], [6.03, 0.002, 5.402], [0.724, 1.404, 5.426], [5.619, 5.705, 12.913], [4.269, 2.368, 23.291], [6.019, 3.485, 23.572], [0.772, 4.895, 23.09], [6.012, 4.856, 25.041], [2.402, 6.262, 21.22], [7.655, -0.236, 20.976], [7.839, 5.027, 20.986], [7.772, 0.902, 24.682], [7.769, 10.145, 23.1], [9.303, 0.957, 20.965], [2.518, 10.106, 25.054], [5.637, 0.13, 17.928], [7.766, 7.619, 23.283], [6.002, 1.051, 21.418], [9.56, 8.979, 21.5], [10.834, 9.163, 19.273], [5.285, 4.472, 17.152], [4.478, -0.262, 20.976], [0.808, 5.058, 20.919], [6.027, 2.469, 19.907], [4.257, 4.896, 23.091], [9.653, 2.443, 19.571], [9.522, 3.484, 23.575], [9.515, 4.859, 25.042], [0.939, 1.306, 19.654], [11.039, 3.9, 19.177], [9.524, 10.106, 25.052], [6.019, 10.107, 25.055], [6.016, 8.737, 23.582], [4.191, 5.158, 20.948], [4.266, 10.144, 23.098], [4.351, 1.172, 19.424], [0.771, 2.369, 23.293], [4.262, 6.147, 24.676], [2.519, 3.486, 23.579], [11.06, -0.156, 20.928], [0.77, 10.146, 23.094], [0.765, 7.62, 23.286], [6.023, 2.049, 25.102], [2.511, 7.299, 25.106], [6.184, 6.193, 20.986], [2.517, 9.504, 21.179], [7.768, 3.544, 19.556], [4.27, 0.9, 24.682], [11.004, 6.443, 19.252], [9.611, 3.668, 21.379], [5.948, 8.961, 21.483], [2.522, 2.049, 25.109], [6.017, 7.296, 25.104], [9.518, 6.231, 21.379], [7.771, 8.708, 19.727], [7.764, 6.149, 24.671], [8.103, 6.232, 19.18], [7.762, 4.895, 23.086], [6.156, 7.4, 19.348], [9.517, 8.737, 23.578], [0.771, 0.898, 24.682], [3.804, 2.933, 13.546], [4.924, 5.547, 15.436], [9.481, 7.61, 19.927], [7.773, 2.37, 23.288], [9.512, 7.299, 25.103], [4.505, 10.134, 16.454], [5.786, 2.075, 17.17], [2.515, 8.737, 23.579], [4.264, 7.62, 23.292], [4.818, 9.136, 19.2], [9.042, 7.952, 16.201], [2.516, 4.857, 25.053], [9.52, 2.05, 25.109], [5.791, 6.425, 17.638], [0.765, 6.151, 24.676], [10.493, 7.103, 14.336], [2.4, 7.801, 19.442], [2.448, 8.717, 12.154], [7.731, 3.64, 13.655], [3.525, 5.136, 13.628], [3.217, 7.697, 14.381], [9.881, 2.383, 14.164], [7.903, 2.186, 15.719], [8.43, 7.116, 13.276], [8.611, -0.021, 16.021], [9.309, 4.922, 17.516], [4.428, 7.878, 16.294], [2.571, 3.739, 21.238], [0.831, 9.892, 16.957], [1.262, 5.806, 12.862], [6.809, 9.003, 17.407], [7.608, 8.43, 11.05], [9.588, 5.39, 15.405], [5.988, 3.738, 21.481], [2.348, 8.258, 17.227], [10.391, 0.347, 13.205], [7.216, 5.655, 14.563], [4.223, 1.334, 11.966], [4.237, 6.592, 19.542], [7.2, 0.846, 19.233], [3.883, 1.627, 15.466], [4.702, 3.952, 19.202], [2.556, 2.668, 18.608], [7.219, 4.294, 16.505], [9.322, 2.567, 17.577]]}, "notes_on_the_results": {"known_limit": "Where our DFT code holds a lanthanide's 4f shell in the core, it uses pslibrary's PAW files with an added f projector. That projector was set by agreement with VASP, so a repeat in VASP isn't wholly independent. "}, "run_times": ["melt and quench of 2 cells with the learned potential PET-MAD, 64 runs (174 atoms): 4,081 to 6,000 s each on 4 vCPUs (AMD EPYC).", "r²SCAN relaxation in our DFT code, 128 runs (174 atoms): 169 to 997 s each on 16 vCPUs (AMD EPYC, Intel Xeon).", "HSE06 single point in our DFT code, 4 runs (174 atoms): 548 to 1,548 s each on 16 vCPUs (AMD EPYC, Intel Xeon)."]}